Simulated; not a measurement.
{"formula": "SrNi2Sn2O7", "space_group": "I4/mmm", "property": "band gap and magnetic moments under pressure", "method": {"name": "r²SCAN+U (U = 2.4 eV on Ni), from cells of slightly less and more volume with the shape and atoms relaxed, at 0 K", "program": "dft", "known_error": "In our tests of r²SCAN on nine mostly stiff crystals without moments, the gap's dE/d ln V was on average 1.0 eV from the measured one and its dE/dP 7 meV per GPa, though a soft crystal's error per GPa can be many times that, and those tests say nothing of a magnet's slopes."}, "notes": ["The slopes leave out spin–orbit coupling, which can change them.", "The remaining notes are on the crystal's structure and ground state.", "In our tests on oxides of divalent Mn or Ni, the gap in r²SCAN with a U was mostly too narrow, by up to 1.8 eV.", "r²SCAN+U can choose the wrong magnetic order, or give one to a crystal that really has none."], "structure": {"cell": {"a": 4.121, "c": 16.826}, "sites": [["Sr", "2a", 0, 0, 0], ["Ni", "4d", 0, 0.5, 0.25], ["Sn", "4e", 0, 0, 0.3818], ["O", "2b", 0, 0, 0.5], ["O", "4e", 0, 0, 0.2603], ["O", "8g", 0, 0.5, 0.1208]], "relaxed_in": "r²SCAN+U (U = 2.4 eV on Ni)", "starting_structure": "a calculated one from the Alexandria database"}, "values": {"gap_slope_with_pressure_meV_per_GPa": 58.0, "gap_slope_with_log_volume_eV": -9.69, "least_direct_gap_slope_with_log_volume_eV": -9.69, "log_moment_slope_with_log_volume": 0.08, "hydrostatic_bulk_modulus_GPa": 167}, "ground_state": {"method": "r²SCAN+U", "program": "dft", "energy_above_hull_meV_per_atom": 73, "band_gap_eV": 2.26, "band_gap_with_spin_orbit_eV": 2.26, "magnetic_order": "antiferromagnetic"}, "notes_on_the_results": {"notes": ["With 2% less and more volume (steps of 0.02 in ln V), and the shape and atoms relaxed, in the same magnetic order, the pressure changes by +3.48 and −3.20 GPa, which is a bulk modulus of 167 GPa. Each 1% of volume changes a by 0.30% and c by 0.41%.", "The r²SCAN+U gap changes by +195 meV when squeezed and by −193 meV when stretched, so dE/d ln V is −9.69 eV and dE/dP is 58.0 meV per GPa.", "The gap stays direct, so the least direct gap has nearly the same slope.", "The integral of the spin density's size, which is 0.32 μB per atom, changes by −0.16% when squeezed and by +0.16% when stretched, so d ln m/d ln V is 0.08."]}, "run_times": {"this_property": ["r²SCAN+U relaxation in a fixed cell, 6 runs (24 atoms, 160 k-points, spin-polarised): from 21 s (1 step) to 2.7 min (4 steps) on 16 vCPUs (AMD EPYC), summing to 5.0 min.", "r²SCAN+U single point with band energies, 3 runs (24 atoms, 160 k-points, bands at 52 k-points, spin-polarised): 21 to 26 s each on 16 vCPUs (AMD EPYC), summing to 70 s.", "Together these used 98 vCPU-minutes."]}}